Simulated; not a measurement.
{"formula": "CuGaS2", "space_group": "I-42d", "property": "the elastic constants, and the bulk, shear and Young's moduli", "method": {"name": "small strains, starting from the crystal as relaxed in vdW-DF3-opt2", "program": "VASP 6.6.1", "run_in": "vdW-DF3-opt2", "as_run": ["VASP strained the relaxed crystal, in vdW-DF3-opt2."], "in_general": "The cell is strained slightly along each independent direction, its atoms are relaxed, and the elastic constants are read from the stresses, in the ground state's own method and magnetic order. The moduli are Hill's means for a dense polycrystal at 0 K. They say how a perfect crystal gives at first, and nothing of when it yields or breaks. Our DFT code, VASP or ABINIT gives the forces and stresses, and our own scripts fit the constants to them. Outside our DFT code they also relax the atoms, and they correct VASP's stress for its cutoff."}, "notes": ["VASP strained the relaxed crystal, in vdW-DF3-opt2."], "structure": {"cell": {"a": 5.336, "c": 10.566}, "sites": [["Cu", "4a", 0, 0, 0], ["Ga", "4b", 0, 0, 0.5], ["S", "8d", 0.2474, 0.25, 0.125]], "relaxed_in": "vdW-DF3-opt2", "starting_structure": "a measured one from the Crystallography Open Database"}, "values": {"bulk_modulus_in_GPa": 81, "shear_modulus_in_GPa": 35, "Young's_modulus_in_GPa": 93}, "notes_on_the_results": {"notes": ["Elastic constants in GPa (atoms relaxed under strains of about 1%, x along a and y in the plane of a and b): C₁₁ = 109, C₁₂ = 65.5, C₁₃ = 66.6, C₃₃ = 111, C₄₄ = 49.1, C₆₆ = 49.3.", "A polycrystal, by Hill's mean: bulk modulus 80.7 GPa, shear modulus 35.4 GPa, Young's modulus 92.7 GPa, Poisson's ratio 0.31."]}, "run_times": {"this_calculation": ["The learned potential PET-OMat, finite-difference Hessian to precondition DFT's relaxation, 4 runs (8 atoms): 8 to 9 s each on 4 vCPUs (AMD EPYC), summing to 35 s.", "VASP, vdW-DF3-opt2 relaxation in a fixed cell for the elastic constants, 4 runs (8 atoms, 392 k-points): from 3.0 min to 4.5 min (both of those: 2 steps) on 16 vCPUs, summing to 14 min.", "Together these used 3.8 vCPU-hours."]}}